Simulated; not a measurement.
{"material": "ZrO2 with Y on 6.25% of the cation sites and compensating vacancies on 1.56% of the O sites, as a (111) film at +3% biaxial strain", "series": ["Fluorite oxides with 2 Y on cation sites and 1 anion vacancy, in a cell of 32 formula units, as a (111) film at +3% strain: the host changes", "ZrO2 with 2 X on cation sites and 1 anion vacancy, in a cell of 32 formula units, as a (111) film at +3% strain: the element X changes", "ZrO2 with 2 Y on cation sites and 1 anion vacancy, in a cell of 32 formula units, as a (111) film: the strain changes"], "method": "Plane-wave PAW DFT in our DFT code, with static nuclei, in a neutral periodic cell of 32 formula units, Zr30Y2O63. Structures were searched with the learned potential PET-MAD, which also proposed the steps, and relaxed on r²SCAN+rVV10's forces at the k-point (¼, ¼, ¼). Values in r²SCAN, PBEsol and LDA are each relaxed again in that functional, on its own lattice, and HSE06's are single points on the r²SCAN+rVV10 structures. Energies, gaps and charges are taken on four k-points that include Γ, after a search for lower electronic states, which also tries spin in the main method, and in the others if the gap is narrow. A gap is between the last filled and the first empty level there, a defect's included. The smooth cutoff is centred at 570 eV, or 510 eV in HSE06. The film is a bulk cell with no surfaces, whose plane is held at this strain from the same composition's stress-free polar phase (positive is tensile). It can stretch and shear out of that plane. The polar phase's long axis is a, its polar and spacer layers alternate along b, and its polar axis is c. Space groups are those of the pure oxides. Each phase was tested for a plateau by relaxing its atoms further, towards 0.001 eV/Å, and then its cell if they moved, and any fall of over 0.5 meV per formula unit was kept. The cations are in one fixed quasi-random arrangement. Coordinations are Hoppe's effective ones, with their weighted bond lengths. PET-MAD tried each compensating vacancy or guest anion on each site in turn, separately in each stress-free phase. The search for the tetragonal phase leans against forms in which Hf and Zr lose their eighth bond, and of two searches for a sevenfold phase, one that keeps it whole is preferred to one that half collapses. Each rival phase is clamped to the same plane, in the lowest of the orientations that fit it best. The polar phase has the film's named orientation, and is listed again in its own lowest one, which is the fair match for its rivals. Lattices are in the first one's axes. The orientations that are tried follow the pure phase's shape and symmetry, so with dopants or vacancies an untried one can lie lower. The other methods keep the main one's orientations, which needn't be their lowest, as the functionals differ in how far they favour a denser one. A phase that wasn't found may last in an orientation that fits less well. Two cells' levels are lined up by the mean electrostatic potential at their O atoms. There is no vibrational, surface or interface energy.", "known_errors": ["The checks against measurements give mean differences, for r²SCAN+rVV10 unless another method is named. Our marks were set beforehand. A value's is in brackets, and changes between compositions or stresses have to be within 50% of their size, with 80% going the right way.", "The polar phase's lattice constants, against measured ones of HfO2 with Ce, Y or Zr and of ZrO2: 0.6% off on 16 values (mark 1%). This met our marks.", "The HSE06 gap, against a film of Hf0.5Zr0.5O2: 6% too high on 1 value (mark 10%). This met our marks.", "The tetragonal phase's energy over the monoclinic's at 0 K, against the heats of that change in hot HfO2 and ZrO2: 28% too high on 2 values (mark 30%); the change is 98% off. This missed our marks.", "Whether the dopants with which one lab found a high remanent polarisation (Y, La, Sr, Ba, Nd, Sm and Er) favour polar over monoclinic HfO2, at 6.25%, more than those with a low one (Al, Ga, In, Mg, Co and Ni): 42 of 42 pairs go the right way. This met our marks. The order within either group wasn't tested.", "Which way HfO2's phases move with more Y, Sr, Ba, Mg or Ce, against experiment: 5 of 6 go the right way. This met our marks. The wrong one is Mg's.", "Other dopants weren't checked, nor the effects of vacancies or strain.", "VASP's r²SCAN+rVV10 differs by 6% on 23 energies (of 36 meV per formula unit on average).", "In undoped crystals, on 33 energies (of 47 meV per formula unit on average), the differences from the RPA are 6% for r²SCAN+rVV10, 33% for r²SCAN, 13% for PBEsol, 35% for LDA and 50% for HSE06.", "A doped cell's stress-free phases are searched twice, the second time harder. So a lower form may remain.", "Another quasi-random arrangement of the dopants changed 84 energies between phases by 24% on average, and 28 meV per formula unit at most."], "doubts": ["Some of these results are doubtful; see the notes after them."], "energy_over_the_monoclinic_phase_meV_per_formula_unit": {"antipolar orthorhombic (Pbca)": {"r²SCAN+rVV10": 35.0, "r²SCAN": 44.6, "PBEsol": 44.3, "LDA": 34.0, "HSE06": 50.9, "methods_agree_on_the_sign": "yes"}, "tetragonal (P4₂/nmc)": {"r²SCAN+rVV10": 13.4, "r²SCAN": 18.1, "PBEsol": 20.9, "LDA": 8.7, "HSE06": 21.3, "methods_agree_on_the_sign": "yes"}}, "lowest_of_these": {"r²SCAN+rVV10": "monoclinic", "r²SCAN": "monoclinic", "PBEsol": "monoclinic", "LDA": "monoclinic", "HSE06": "monoclinic"}, "phases": {"polar orthorhombic (Pca2₁)": {"search": "PET-MAD relaxed 17 starts, of which 17 kept this phase, and r²SCAN+rVV10 refined 2.", "not_found": "In r²SCAN+rVV10 it relaxed to a structure nearer to the tetragonal phase. It ended 0.25 Å rms from the pure tetragonal phase, with 0 atoms over 0.7 Å from its sites, and 19% of the way to the monoclinic phase. That end lies at +18.3 meV per formula unit from the monoclinic phase."}, "monoclinic (P2₁/c)": {"search": "PET-MAD relaxed 19 starts, of which 19 kept this phase, and r²SCAN+rVV10 refined 3.", "r²SCAN+rVV10": {"a_b_c_A": [5.183, 5.367, 5.03], "angles_deg": [91.0, 95.7, 91.3], "volume_per_cation_site_A3": 34.79, "by_element": {"Y": {"coordination": 6.8, "bond_A": 2.273, "bader_charge_e": 2.24}, "Zr": {"coordination": 6.6, "bond_A": 2.14, "bader_charge_e": 2.67}, "O": {"coordination": 3.4, "bond_A": 2.143, "bader_charge_e": -1.34}}, "mean_stress_in_the_plane_GPa": 0.3}, "r²SCAN": {"a_b_c_A": [5.204, 5.375, 5.043], "angles_deg": [91.1, 95.6, 91.3]}, "PBEsol": {"a_b_c_A": [5.17, 5.358, 5.013], "angles_deg": [91.0, 95.7, 91.2]}, "LDA": {"a_b_c_A": [5.121, 5.325, 4.975], "angles_deg": [91.0, 95.7, 91.2]}, "gap_eV": {"r²SCAN+rVV10": 4.1, "r²SCAN": 4.2, "PBEsol": 3.66, "LDA": 3.59, "HSE06": 5.22}, "lowest_sites_found": [{"what": "anion vacancy", "bonded_sites": ["Zr", "Zr", "Zr"], "nearest_dopant_A": 3.5}]}, "antipolar orthorhombic (Pbca)": {"search": "PET-MAD relaxed 22 starts, of which 22 kept this phase, and r²SCAN+rVV10 refined 4.", "r²SCAN+rVV10": {"a_b_c_A": [5.322, 5.127, 5.17], "angles_deg": [92.2, 92.3, 92.4], "volume_per_cation_site_A3": 35.18, "by_element": {"Y": {"coordination": 6.4, "bond_A": 2.292, "bader_charge_e": 2.25}, "Zr": {"coordination": 6.6, "bond_A": 2.162, "bader_charge_e": 2.69}, "O": {"coordination": 3.4, "bond_A": 2.167, "bader_charge_e": -1.35}}, "mean_stress_in_the_plane_GPa": 9.2}, "r²SCAN": {"a_b_c_A": [5.333, 5.142, 5.183], "angles_deg": [92.2, 92.4, 92.4]}, "PBEsol": {"a_b_c_A": [5.307, 5.116, 5.156], "angles_deg": [92.2, 92.3, 92.4]}, "LDA": {"a_b_c_A": [5.265, 5.077, 5.114], "angles_deg": [92.3, 92.3, 92.4]}, "gap_eV": {"r²SCAN+rVV10": 4.12, "r²SCAN": 4.12, "PBEsol": 3.61, "LDA": 3.58, "HSE06": 5.23}, "lowest_sites_found": [{"what": "anion vacancy", "bonded_sites": ["Y", "Zr", "Zr"], "nearest_dopant_A": 2.1}]}, "tetragonal (P4₂/nmc)": {"search": "PET-MAD relaxed 19 starts, of which 19 kept this phase, and r²SCAN+rVV10 refined 4.", "r²SCAN+rVV10": {"a_b_c_A": [5.271, 5.149, 5.156], "angles_deg": [92.1, 93.1, 92.8], "volume_per_cation_site_A3": 34.87, "by_element": {"Y": {"coordination": 7.4, "bond_A": 2.33, "bader_charge_e": 2.27}, "Zr": {"coordination": 6.3, "bond_A": 2.144, "bader_charge_e": 2.69}, "O": {"coordination": 3.2, "bond_A": 2.153, "bader_charge_e": -1.35}}, "mean_stress_in_the_plane_GPa": 4.7, "rms_shift_from_the_pure_phase_A": 0.24, "share_of_Hf_and_Zr_with_eight_bonds_of_those_that_vacancies_allow": 0.27}, "r²SCAN": {"a_b_c_A": [5.29, 5.186, 5.155], "angles_deg": [92.0, 93.2, 92.4]}, "PBEsol": {"a_b_c_A": [5.252, 5.138, 5.144], "angles_deg": [92.1, 93.1, 92.8]}, "LDA": {"a_b_c_A": [5.201, 5.1, 5.106], "angles_deg": [92.1, 93.2, 92.9]}, "gap_eV": {"r²SCAN+rVV10": 4.42, "r²SCAN": 4.34, "PBEsol": 3.9, "LDA": 3.91, "HSE06": 5.55}, "lowest_sites_found": [{"what": "anion vacancy", "bonded_sites": ["Zr", "Zr", "Zr", "Zr"], "nearest_dopant_A": 4.1}]}, "best-oriented polar": {"search": "PET-MAD relaxed 20 starts, of which 18 kept this phase, and r²SCAN+rVV10 refined 2.", "not_found": "In r²SCAN+rVV10 it relaxed to a structure nearer to the tetragonal phase. It ended 0.25 Å rms from the pure tetragonal phase, with 0 atoms over 0.7 Å from its sites, and 19% of the way to the monoclinic phase. That end lies at +18.3 meV per formula unit from the monoclinic phase."}, "non-polar orthorhombic (Pbcn)": {"not_found": "It wasn't found without stress, so it wasn't tried as a film."}}, "r²SCAN+rVV10_structure_of_the_polar_start's_end": {"cell_A": [[10.548, -0.148, -0.235], [-0.33, 10.309, -0.235], [-0.33, -0.148, 10.294]], "fractional_positions": {"Y": "0.9948 0.0059 0.0115; 0.2521 0.5172 0.2683", "Zr": "0.0073 0.0044 0.5088; 0.9959 0.2610 0.2575; 0.9894 0.2696 0.7656; 0.0145 0.5172 0.9972; 0.0129 0.5066 0.4979; 0.9999 0.7569 0.2536; 0.9999 0.7615 0.7572; 0.2407 0.0154 0.2616; 0.2566 0.9953 0.7532; 0.2257 0.2475 0.9984; 0.2395 0.2583 0.5088; 0.2510 0.5090 0.7574; 0.2485 0.7656 0.0073; 0.2496 0.7624 0.5007; 0.4842 0.0230 0.0358; 0.5112 0.0006 0.5349; 0.4997 0.2485 0.2981; 0.4814 0.2598 0.7965; 0.5066 0.5231 0.0228; 0.5148 0.5095 0.5252; 0.5071 0.7592 0.2872; 0.4970 0.7592 0.7830; 0.7395 0.9943 0.2534; 0.7479 0.9749 0.7641; 0.7509 0.2334 0.0097; 0.7646 0.2268 0.5131; 0.7296 0.4846 0.2677; 0.7336 0.4776 0.7724; 0.7646 0.7328 0.9984; 0.7716 0.7329 0.5012", "O": "0.1416 0.1354 0.1386; 0.0947 0.1346 0.3809; 0.1704 0.1105 0.6201; 0.0970 0.1428 0.8778; 0.1013 0.3785 0.1304; 0.1439 0.3826 0.3895; 0.0880 0.3782 0.6343; 0.1412 0.3900 0.8839; 0.1568 0.6314 0.1151; 0.1089 0.6364 0.3725; 0.1763 0.6147 0.6136; 0.1073 0.6327 0.8653; 0.0997 0.8769 0.1428; 0.1552 0.8926 0.3897; 0.1052 0.8706 0.6327; 0.1491 0.8838 0.8835; 0.3851 0.1614 0.1466; 0.3506 0.1340 0.4010; 0.4211 0.1048 0.6672; 0.3402 0.1261 0.8975; 0.3947 0.3796 0.4027; 0.3289 0.3470 0.6752; 0.3856 0.3739 0.9382; 0.4071 0.6320 0.1520; 0.3717 0.6403 0.4132; 0.4230 0.5976 0.6692; 0.3565 0.6334 0.9006; 0.3378 0.9057 0.1333; 0.4038 0.8846 0.3926; 0.3546 0.8590 0.6482; 0.4000 0.8837 0.8959; 0.6381 0.1373 0.1509; 0.6017 0.1168 0.3992; 0.6717 0.1055 0.6374; 0.5903 0.1273 0.9020; 0.5492 0.3994 0.1756; 0.6513 0.3674 0.4102; 0.5763 0.3720 0.6649; 0.6372 0.3758 0.9156; 0.6636 0.6237 0.1340; 0.6103 0.6207 0.3879; 0.6787 0.6046 0.6278; 0.6083 0.6221 0.8848; 0.5781 0.8911 0.1544; 0.6632 0.8670 0.3924; 0.5976 0.8615 0.6465; 0.6508 0.8671 0.8962; 0.8830 0.1301 0.1401; 0.8503 0.1008 0.3922; 0.9213 0.1340 0.6284; 0.8422 0.1194 0.8810; 0.8287 0.3694 0.1539; 0.9009 0.3557 0.4020; 0.8352 0.3648 0.6560; 0.8897 0.3681 0.9050; 0.9116 0.6335 0.1136; 0.8586 0.6076 0.3719; 0.9263 0.6376 0.6120; 0.8600 0.6143 0.8699; 0.8392 0.8710 0.1405; 0.9116 0.8543 0.3944; 0.8542 0.8765 0.6354; 0.8905 0.8601 0.8807"}}, "notes_on_the_results": {"doubts": ["The cell that is listed as tetragonal is so only on average. It has distorted with the cell's own period, and only 27% of the Hf and Zr that could have eight bonds keep them. An undistorted tetragonal phase would lie higher."]}, "run_times": ["one phase's search with PET-MAD, and its r²SCAN+rVV10 relaxations in our DFT code, 5 runs (95 atoms): 616 to 1,074 s each on 4 vCPUs (AMD EPYC).", "one phase's search with PET-MAD, and its r²SCAN+rVV10 relaxations in our DFT code, 5 runs (95 atoms): 674 to 1,140 s each on 8 vCPUs (AMD EPYC).", "tighter r²SCAN+rVV10 relaxations of the phases in our DFT code, 4 runs (95 atoms): 58 to 234 s each on 8 vCPUs (AMD EPYC, Intel Xeon).", "one phase's r²SCAN+rVV10 relaxations in our DFT code as a clamped film, with starts and steps from PET-MAD, 5 runs (95 atoms): 389 to 828 s each on 8 vCPUs (AMD EPYC, Intel Xeon).", "r²SCAN+rVV10 single points in our DFT code, with a search for lower electronic states and Bader charges (95 atoms): 1,296 s on 8 vCPUs (Intel Xeon).", "the phases, bands and saddle relaxed again in r²SCAN, in our DFT code, with steps from PET-MAD (95 atoms): 263 s on 8 vCPUs (AMD EPYC).", "tighter r²SCAN relaxations of the phases in our DFT code (95 atoms): 249 s on 8 vCPUs (Intel Xeon).", "r²SCAN single points in our DFT code, with a search for lower electronic states (95 atoms): 139 s on 8 vCPUs (AMD EPYC).", "the phases, bands and saddle relaxed again in PBEsol, in our DFT code, with steps from PET-MAD (95 atoms): 112 s on 8 vCPUs (AMD EPYC).", "tighter PBEsol relaxations of the phases in our DFT code (95 atoms): 118 s on 8 vCPUs (AMD EPYC).", "PBEsol single points in our DFT code, with a search for lower electronic states (95 atoms): 97 s on 8 vCPUs (Intel Xeon).", "the phases, bands and saddle relaxed again in LDA, in our DFT code, with steps from PET-MAD (95 atoms): 190 s on 8 vCPUs (AMD EPYC).", "tighter LDA relaxations of the phases in our DFT code (95 atoms): 100 s on 8 vCPUs (AMD EPYC).", "LDA single points in our DFT code, with a search for lower electronic states (95 atoms): 74 s on 8 vCPUs (AMD EPYC 9755).", "HSE06 single points in our DFT code, with a search for lower electronic states (95 atoms): 1,282 s on 16 vCPUs (AMD EPYC 9755)."]}